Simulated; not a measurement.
{"formula": "TaWO6", "space_group": "Fm-3m", "property": "magnetic ground state among collinear orders", "method": {"name": "r²SCAN", "program": "dft", "known_error": "On oxides and halides that come out as metals without a U in our tests, it told rightly whether a magnet has a net moment or is an antiferromagnet in 25 of 44, and gave moments to 32 of 38 that have no magnetic order. Its competing phases and elements may have used one too. Put on one zero, their energies agreed within 0.13 meV per atom in nine of ten, but about one magnetic run in fifty ended in another state."}, "notes": ["The moments are spins alone, and a site's is that within a sphere whose radius is about 0.4 of its atom's shortest bond.", "The values with spin–orbit coupling rest on a further run, with no atom moved and the spins started along c. All the others leave it out.", "Without a U, r²SCAN can turn an insulating oxide or halide with moments into a metal.", "r²SCAN can give a metal moments that are too large, or that the real one lacks, and can choose the wrong order."], "caution": "Some of these results are doubtful; see the notes after them.", "structure": {"cell": {"a": 7.719}, "sites": [["Ta", "4a", 0, 0, 0], ["W", "4b", 0.5, 0.5, 0.5], ["O", "24e", 0.2544, 0, 0]], "relaxed_in": "r²SCAN", "starting_structure": "a calculated one from the Alexandria database"}, "values": {"magnetic_order": "ferromagnetic", "kind_of_order_is_decided_in_this_method": true, "net_moment_μB_per_formula_unit": 1.0, "magnetisation_T": 0.1, "site_moments_μB": {"Ta": -0.03, "W": -0.05, "O": 0.18}, "spin_polarisation_at_fermi_level_percent": -99, "whole_band_gap_of_the_insulating_spin_eV": 2.35, "with_spin_orbit": {"sizes_of_spin_moments_μB": {"O": 0.18}, "net_spin_moment_μB_per_formula_unit": 1.0}, "without_it_on_the_same_k_points": {"sizes_of_spin_moments_μB": {"O": 0.18}, "net_spin_moment_μB_per_formula_unit": 1.0}, "list_of_orders": [{"order": "parallel spins", "energy_meV_per_magnetic_atom": 0}, {"order": "no moments", "energy_meV_per_magnetic_atom": 7.0}]}, "ground_state": {"method": "r²SCAN", "program": "dft", "energy_above_hull_meV_per_atom": 160}, "notes_on_the_results": {"notes": ["By their coarse meshes of k-points, the list's energies can be several meV off.", "The polarisation is averaged over about 0.1 eV, and is negative since it favours the minority spin.", "This is the lowest state found from ten collinear starts. The list's distances and energies, per O, are from rougher runs with fewer k-points, on the structure relaxed from parallel spins. With the full k-points, and relaxed only where that promised a gain, the best other state lies 7.3 meV per O higher.", "It is a half-metal, with its gap in the majority spin."]}}